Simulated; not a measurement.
{"formula": "FeIr5", "space_group": "P2/m", "property": "Bader charges", "method": {"name": "r²SCAN, with Bader's analysis of the density", "program": "our DFT code", "known_error": "In our tests on over 100 crystals, our DFT code's and VASP's mean charges of an element differed by 0.01 e in the median, and by about 0.3 e at most, in perchlorates, where our DFT code's match a calculation with all the electrons."}, "notes": ["Sites are numbered by element in the order of the structure's list, and are given only where an element's atoms differ by 0.05 e or more.", "A Bader charge is not an oxidation state: in a salt it's usually smaller, and in an alloy it also counts how the atoms share the space.", "Our own script averages the atoms' charges, and gives any maximum of the density on a bond between two like atoms of a non-metal or metalloid to those atoms.", "Electrons between the atoms, as in an electride, count as an atom's unless the density has a maximum there.", "The values leave out spin–orbit coupling.", "The remaining notes are on the crystal's structure and ground state.", "r²SCAN puts the magnetic metals Cr, Fe and Co too low in energy beside many of their compounds, so one that has been made can seem unstable, most of all where that element is among its competing phases.", "r²SCAN can give a metal moments that are too large, or that the real one lacks, and can choose the wrong order."], "values": {"mean_charges_e": {"Fe": 0.82, "Ir": -0.16}, "charges_of_unlike_sites_e": {"Ir1": -0.27, "Ir2": -0.08, "Ir3": -0.2}, "mean_basin_volumes_Å3": {"Fe": 9.4, "Ir": 14.8}}, "structure": {"cell": {"a": 4.665, "b": 2.71, "c": 6.617, "beta": 90.54}, "sites": [["Fe", "1a", 0, 0, 0], ["Ir", "1e", 0.5, 0.5, 0], ["Ir", "2m", 0.3353, 0, 0.6701], ["Ir", "2n", 0.1638, 0.5, 0.3287]], "relaxed_in": "r²SCAN", "starting_structure": "a calculated one from the Alexandria database"}, "ground_state": {"method": "r²SCAN", "program": "our DFT code", "energy_above_hull_meV_per_atom": 17, "magnetic_order": "antiferromagnetic"}, "run_times": {"this_property": ["Our DFT code, r²SCAN single point with Bader charges (12 atoms, 520 k-points, spin-polarised): 43 s on 16 vCPUs (AMD EPYC)."]}}